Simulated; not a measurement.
{"formula": "NiPtP", "space_group": "P2_1/m", "property": "orbital make-up of the electronic states", "method": {"name": "r²SCAN, with Löwdin's projections of the states", "program": "our DFT code", "known_error": "In our tests on 61 crystals, our DFT code and VASP agreed within 0.05 eV on a centre and 1 point on a share nine times in ten, but another choice of orbitals often changes a share by 10 to 60% of itself, and typically moves a centre by 0.1 eV, or by 0.3 for an early metal's d and 0.7 for a metal's p."}, "notes": ["Our DFT code projects the states on free atoms' orbitals, made orthogonal by Löwdin's method, and our own script averages over energy, so counts and shares are approximate.", "A shell's centre is the mean energy of the middle 80% of its filled states, over all its element's atoms, and its marks are the means around their 10% and 90% points. Its count includes its share of the bonds, so a formally empty shell has one too.", "Energies are from the Fermi level, and states are counted down to −12 eV, or −17 for P 3p. A shell may have gaps between its marks, so its centre is a mean and needn't be a level. Weight in a distant band can pull a mark far out, and the centre too.", "Densities of states are of both spins, and are converged to about 5%, except beside narrow peaks and in dips. Those at the Fermi level are averaged over about 0.1 eV, so beside a steep edge they take in its tail.", "The rest of the states lies in shells that aren't named, such as most elements' outer s, or in no orbital, as between the atoms. Most metals' empty p shells aren't projected on, so their neighbours' counts and shares take in part of that weight.", "These states are calculated without spin–orbit coupling, which would split Pt 5d."], "values": {"filled_shells": {"Ni 3d": {"electrons_per_atom": 8.8, "centre_eV": -2.38, "lower_mark_eV": -4.7, "upper_mark_eV": -1.0}, "Pt 5d": {"electrons_per_atom": 8.8, "centre_eV": -4.01, "lower_mark_eV": -6.6, "upper_mark_eV": -1.7}, "P 3p": {"electrons_per_atom": 3.6, "centre_eV": -5.71, "lower_mark_eV": -7.9, "upper_mark_eV": -1.6}}, "states_at_the_fermi_level_per_eV_per_atom": 0.33, "mean_states_per_eV_per_atom_in_ranges_from_the_fermi_level": {"−1.5 to 0 eV": 0.69, "−0.3 to 0 eV": 0.39, "0 to 0.3 eV": 0.32, "0 to 1.5 eV": 0.36}, "shares_at_the_fermi_level_percent": {"Ni 3d": 44, "P 3p": 25, "Pt 5d": 17, "the rest": 14}, "states_at_the_fermi_level_per_eV_per_atom_of_its_element": {"Ni 3d": 0.43, "Pt 5d": 0.17, "P 3p": 0.25}}, "structure": {"cell": {"a": 3.99, "b": 3.531, "c": 5.83, "beta": 106.44}, "sites": [["Ni", "2e", 0.2247, 0.25, 0.478], ["Pt", "2e", 0.7546, 0.25, 0.874], ["P", "2e", 0.6697, 0.25, 0.2608]], "relaxed_in": "r²SCAN", "starting_structure": "a calculated one from the Alexandria database"}, "ground_state": {"method": "r²SCAN", "program": "our DFT code", "energy_above_hull_meV_per_atom": 63, "magnetic_order": "none"}, "notes_on_the_results": {"notes": ["Within 1.5 eV of the Fermi level the density of states, per eV and atom and averaged over about 0.1 eV, is highest (1.45) at the lower end of that range. Within 1.5 eV of the Fermi level it is lowest (0.26) at +0.35 eV."]}, "run_times": {"this_property": ["Our DFT code, r²SCAN single point with density of states (6 atoms, 630 k-points, 3,876-point k-mesh for the density of states): 21 s on 16 vCPUs (AMD EPYC)."]}}